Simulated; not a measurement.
{"material": "monolayer WSe₂ on Ni(111)", "family": "contacts to monolayer semiconductors", "design": {"channel": "WSe2", "contact": "Ni", "face": null}, "method": "r²SCAN+rVV10 with PAW at 420 eV and 0.1 eV of Gaussian smearing relaxes one sheet on a slab at least 6.5 Å thick, from a structure that the learned potential PET-MAD has chosen and relaxed. A metal's values are the mean of two thicknesses. The free sheet's band edges are HSE06's, with spin–orbit shifts from r²SCAN in VASP.", "check_against_measurements": {"summary": "Against published spectra of 18 monolayers on clean conductors (such as those of Bruix et al.), hole barriers were 0.20 eV off (root mean square, and 0.64 at worst), and the change from one channel to another 0.13 eV off, while three monolayer transistors' electron barriers (Xing et al. and Liu et al.) were 0.16 to 0.63 eV under the calculated ones. The change from one contact to another is much less sure: in those spectra it was 0.23 eV off, no better than predicting no change (0.20), and in devices, mostly of thicker flakes that were calculated as one sheet, it was 0.34 eV off against 0.42, a gain that rests on one laboratory's series, with only 5 of 14 large calculated changes measured at half their size or more. One more measured contact gave no result, as its relaxation didn't settle. A later comparison, with one spectrum each of MoSSe, WSSe, PtTe₂, phosphorene, arsenene and PbI₂ (such as that of Sakano et al.), was worse: their hole barriers were 0.38 eV off (0.73 for phosphorene), and a change of channel 0.41 eV, against 0.73 for predicting none. Beyond those, only the dichalcogenides of Mo and W, PtSe₂, InSe and GaSe were compared. The other properties, the metallic compounds and most of the other contacts weren't.", "properties": {"electron barrier": {"bar": "missed, with an error of 0.23 eV in a change of contact in spectra, against 0.20 for predicting no change, though it met the bar in devices and, over all the spectra, for a change of channel", "least_change_taken_as_resolved": "0.45 eV"}, "hole barrier": {"bar": "missed, with an error of 0.23 eV in a change of contact in spectra, against 0.20 for predicting no change, though it met the bar in devices and, over all the spectra, for a change of channel", "least_change_taken_as_resolved": "0.45 eV"}}, "failed": {"a barrier's change between two contacts, against spectra": "an error in a change of 0.23 eV, against a bar of 0.40 and 0.20 for predicting no change, though it beat that against devices"}}, "no_result": "The electrons did not reach self-consistency.", "run_times": ["starting structure from the learned potential PET-MAD, 2 runs (47 to 54 atoms): 28 to 38 s each on 16 vCPUs (AMD EPYC, Intel Xeon).", "r²SCAN+rVV10 relaxation in our DFT code (47 atoms): 1,588 s on 16 vCPUs (AMD EPYC).", "r²SCAN+rVV10 single point in our DFT code, 2 runs (47 to 54 atoms): 1,740 to 2,106 s each on 60 vCPUs (AMD EPYC).", "a step, with no result: 3,429 s on 16 vCPUs (AMD EPYC).", "r²SCAN+rVV10 relaxation in our DFT code (54 atoms): 543 s on 60 vCPUs (AMD EPYC).", "r²SCAN+rVV10 single points on the whole and its two parts in our DFT code (54 atoms): 522 s on 60 vCPUs (AMD EPYC)."]}